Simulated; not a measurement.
{"formula": "Cu4Zn5Si", "space_group": "C2/m", "property": "plasma frequency and Fermi velocity", "method": {"name": "r²SCAN", "program": "The DFT code and BoltzTraP2 26.3.1", "known_error": "In our tests on 28 metals, its plasma frequencies missed the measured ones by 13% in the median and were mostly too high, most of all in the magnets Fe and FeSn, at 1.7 and 2.6 times the measured."}, "notes": ["BoltzTraP2 interpolated the bands from 9181 irreducible k-points. The sums over the Fermi surface are at 300 K, without spin–orbit coupling. The plasma frequency is Drude's, unscreened. All electrons are taken to have one mean free path λ, which isn't calculated. Correlations that make electrons heavier are left out."], "values": {"plasma_frequency_eV": 6.57, "rms_fermi_velocity_1e5_m_per_s": 9.18, "resistivity_times_mean_free_path_1e-16_ohm_m2": 11.1, "lowest_plasma_frequency_eV": 6.05, "highest_plasma_frequency_eV": 7.29, "resistivity_times_mean_free_path_along_best_axis_1e-16_ohm_m2": 9.71, "resistivity_times_mean_free_path_along_worst_axis_1e-16_ohm_m2": 12.2}, "structure": {"cell": {"a": 12.826, "b": 3.865, "c": 6.147, "beta": 117.63}, "sites": [["Cu", "4i", 0.1718, 0, 0.4297], ["Cu", "4i", 0.4844, 0, 0.7131], ["Zn", "2a", 0, 0, 0], ["Zn", "4i", 0.3176, 0, 0.2624], ["Zn", "4i", 0.3349, 0, 0.87], ["Si", "2c", 0, 0, 0.5]], "relaxed_in": "r²SCAN", "starting_structure": "a calculated one from the Alexandria database"}, "ground_state": {"method": "r²SCAN", "program": "dft", "energy_above_hull_meV_per_atom": 89, "magnetic_order": "none"}, "notes_on_the_results": {"notes": ["The plasma frequency is 7.29 eV along b, 6.29 at 12° from c and 6.05 at 12° from the normal to the bc plane, with a root mean square of 6.57. On their own k-mesh, these sums have 0.26 states per eV and atom at the Fermi level.", "The resistivity times λ is 9.71 × 10⁻¹⁶ Ω m² along b, 11.8 at 4° from c and 12.2 at 4° from the normal to the bc plane, with a harmonic mean of 11.1."]}, "run_times": {"this_property": ["r²SCAN single point with band energies, 17 runs (10 atoms, 320 k-points): from 7 s (bands at 146 k-points) to 40 s (bands at 1,311 k-points) on 16 vCPUs, summing to 6.9 min.", "BoltzTraP2, band interpolation and Boltzmann transport, 4 runs (10 atoms, 5 bands): from 10 s (414 irreducible k-points) to 72 s (3,162 irreducible k-points) on 4 vCPUs (AMD EPYC), summing to 1.8 min.", "BoltzTraP2, band interpolation and Boltzmann transport (10 atoms, 5 bands, 9,181 irreducible k-points): 4.5 min on 32 vCPUs (AMD EPYC).", "Together these used 4.3 vCPU-hours."]}}